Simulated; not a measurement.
{"formula": "Sc4Zr2Sn3N3", "space_group": "C2/c", "property": "electric field gradients and quadrupole couplings", "method": {"name": "r²SCAN", "program": "dft", "known_error": "In our tests on 74 crystals, 83 quadrupole couplings of various elements lay typically 10% from the measured ones, and within 25% four times in five, though small ones can be far off."}, "notes": ["The gradients are for atoms at rest. Vzz is the tensor's principal value of largest size. A coupling is the size of eQVzz/h, for the isotope's tabulated quadrupole moment Q (Stone, IAEA, INDC(NDS)-0833, 2021). A site's number counts its element's sites in the structure's order.", "Spin–orbit coupling is left out, which can move the gradients at and beside Sn. In our tests it moved some heavy elements' by next to nothing, and Bi's in Bi₂Se₃ by over half."], "structure": {"cell": {"a": 9.926, "b": 5.736, "c": 14.776, "beta": 102.9}, "sites": [["Sc", "8f", 0.1108, 0.0809, 0.0825], ["Sc", "8f", 0.2215, 0.0847, 0.4175], ["Zr", "8f", 0.0567, 0.4163, 0.9182], ["Sn", "4e", 0, 0.9154, 0.25], ["Sn", "8f", 0.166, 0.4171, 0.2498], ["N", "4c", 0.25, 0.25, 0], ["N", "8f", 0.0842, 0.2473, 0.5]], "relaxed_in": "r²SCAN", "starting_structure": "a calculated one from the Open Quantum Materials Database"}, "values": {"sites": {"Sc1": {"Vzz_1e21_V_per_m2": 1.31, "asymmetry": 0.04, "Vzz_axis": "at 57° to its shortest bond (to N)", "isotope": "45Sc", "quadrupole_coupling_size_MHz": 6.97, "highest_NQR_line_MHz": 1.49}, "Sc2": {"Vzz_1e21_V_per_m2": 1.3, "asymmetry": 0.06, "Vzz_axis": "at 58° to its shortest bond (to N)", "isotope": "45Sc", "quadrupole_coupling_size_MHz": 6.94, "highest_NQR_line_MHz": 1.49}, "Zr": {"Vzz_1e21_V_per_m2": 3.35, "asymmetry": 0.14, "isotope": "91Zr", "quadrupole_coupling_size_MHz": 14.3, "highest_NQR_line_MHz": 4.27}, "Sn1": {"Vzz_1e21_V_per_m2": -31.9, "asymmetry": 0.04}, "Sn2": {"Vzz_1e21_V_per_m2": -31.8, "asymmetry": 0.05}, "N1": {"Vzz_1e21_V_per_m2": -0.38, "asymmetry": 0.21, "isotope": "14N", "quadrupole_coupling_size_MHz": 0.187, "highest_NQR_line_MHz": 0.15}, "N2": {"Vzz_1e21_V_per_m2": 0.21, "asymmetry": 0.17, "isotope": "14N", "quadrupole_coupling_size_MHz": 0.102, "highest_NQR_line_MHz": 0.081}}}, "ground_state": {"method": "r²SCAN", "program": "dft", "energy_above_hull_meV_per_atom": 59, "magnetic_order": "none"}, "notes_on_the_results": {"notes": ["At Zr, Sn1, Sn2, N1 and N2, a coarser mesh of k-points may change the gradient by up to a quarter, or by 0.04 × 10²¹ V/m² where it is small."]}, "run_times": {"this_property": ["r²SCAN single point with electric field gradients, 2 runs (24 atoms): 33 s (484 k-points) and 40 s (243 k-points) on 16 vCPUs."]}}